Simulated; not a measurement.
{"formula": "Ga4SiO8", "space_group": "C2/m", "property": "point defect", "of": {"defect": "P on Si's site"}, "method": {"name": "r²SCAN supercell at one k-point, searched from several starting structures in PBEsol, corrected for its size, and set against HSE06's band edges", "program": "VASP 6.6.1, with our DFT code for the band edges and the permittivity, and pydefect 0.10.1 for the correction"}, "notes": ["Charges from +1 to −1 were calculated, in a supercell of 78 atoms whose images lie 9.6 Å apart. There, at one mean-value k-point, away from Γ, VASP relaxed eleven defect structures with PBEsol, and then, with r²SCAN, the best at each charge that the defect held. A relaxation stops, often at its first step in the second functional, once it is predicted to gain under 4 meV more in the first or 8 meV in the second, and that gain is counted. One that runs out of steps may have up to 50 meV left. The size correction (after Kumagai and Oba) uses a static permittivity of 8.8 to 12.5 by axis.", "The remaining notes are on the crystal's structure and ground state.", "The gap in r²SCAN is typically 20 to 30% too narrow, by our tests."], "caution": "Some of these results are doubtful; see the notes after them.", "structure": {"cell": {"a": 12.291, "b": 2.942, "c": 9.311, "beta": 126.2}, "sites": [["Ga", "4i", 0.2435, 0, 0.6434], ["Ga", "4i", 0.461, 0, 0.2774], ["Si", "2a", 0, 0, 0], ["O", "4i", 0.1156, 0, 0.7031], ["O", "4i", 0.1523, 0, 0.2066], ["O", "4i", 0.3544, 0, 0.5367], ["O", "4i", 0.4447, 0, 0.0681]], "relaxed_in": "r²SCAN", "starting_structure": "a calculated one from the Alexandria database"}, "values": {"host_band_gap_eV": 4.59, "stable_charges": null, "transition_levels": [{"charges": "+1/0", "above_valence_band_eV": null, "below_conduction_band_eV": null}, {"charges": "0/-1", "above_valence_band_eV": null, "below_conduction_band_eV": null}], "formation_energy_with_fermi_level_at_valence_band_top_eV": {"+1": -1.75, "0": null, "-1": 6.36}, "formation_energy_with_fermi_level_in_mid_gap_eV": 0.55, "growth_for_these_energies": {"favours_the_defect": "most", "chemical_potentials_from_elements_at_0_K_eV": {"P": -0.65, "Si": -2.64}, "in_equilibrium_with": ["the phases into which the crystal would decompose, in its place", "solid Ga₂O₃ from the Materials Project", "solid SiO₂ from the Materials Project", "solid GaP from the Materials Project", "solid Ga₃O₃(PO₄) from the Materials Project"]}, "unpaired_electrons": {"+1": 0, "0": 1, "-1": 0}}, "ground_state": {"method": "r²SCAN", "program": "our DFT code", "energy_above_hull_meV_per_atom": 65, "magnetic_order": "none"}, "notes_on_the_results": {"notes": ["Aligned by the mean electrostatic potential, HSE06's valence-band top lies 0.88 eV below r²SCAN's, and its conduction-band bottom 0.33 eV above r²SCAN's, whose gap is 3.38 eV with the supercell's settings. Unless it is said below, a deep level stays put while those edges move, so its depth changes by that edge's shift.", "The charges' crossing (+1/−1) lies 4.06 eV above the valence-band top.", "At a charge of +1, it has 6 O at 1.67 to 1.79 Å, where Si had 6 O at 1.72 to 1.88 Å. At a charge of −1, it has 4 O at 1.63 to 1.80 Å, where Si had 6 O at 1.72 to 1.88 Å (of which 2 O are now 3.04 to 3.07 Å away), and lies 0.9 Å off the site. At a charge of 0 the defect has the localised electron. 34% of its orbital is on one P, with 44% in all on four O nearby. The P's 6 bonds to O, of 1.67 to 1.79 Å, change by between −0.20 and +0.83 Å. The P moves 0.34 Å relative to those neighbours. A bond breaks between one O and one P, which part from 1.79 to 2.62 Å.", "These energies put the crystal 65 meV per atom above its competing phases of other formulas, so it is taken as level with them, which narrows the chemical potentials' range or fixes them.", "The following capture's numbers are only for information, and aren't settled, since the energy of one of its two charges isn't. At a charge of 0 the defect can capture a hole from the valence-band top, which frees 3.58 eV. The atoms then move, by 5.6 amu^½ Å in mass-weighted distance, and give 1.52 eV to phonons, so the emission peaks at 2.07 eV. Of that relaxation, 0.39 eV is the correction for the cell's size, mostly for the ions' polarisation beyond it. The motion and its forces are only those within the cell. By the forces that set off that motion, the phonons' mean energy is 78 meV, and so the Huang–Rhys factor is 19. That makes the band 0.81 eV wide at half its height in the cold, and 0.85 eV at 300 K. The two states' parabolas cross 0.71 eV up, which is the classical barrier to capture without light. Any error in HSE06's gap passes into these energies.", "At a charge of 0 the electron is loosely trapped. In our tests such ones came out up to 1.1 eV deeper than in HSE06, so that charge's energy and levels aren't settled.", "These numbers aren't settled, and are only for information. The charges that came out stable are +1, 0 and −1. With the Fermi level at the valence-band top, the formation energy came out at 1.83 eV at a charge of 0. A localised carrier's energy is from an orbital of the distorted cell without it, and moves with its band edge from r²SCAN to HSE06. Counted from the valence-band top, the runs put the level (+1/0) at 3.58 eV and the level (0/−1) at 4.53 eV.", "O₂ is taken as no richer than at 1000 K and 1 bar, and all else is at 0 K. With the Fermi level less than 1.75 eV above the valence-band top its energy is below zero, so it would form until it had pushed the Fermi level back. No growth is in equilibrium with so unstable a crystal. Its own atoms' chemical potentials are on average 0.07 eV higher than those that are used, and one element's may be many times that, which would shift the formation energies, but not the levels.", "Only the nearest neighbours are listed, so longer bonds may be left out. HSE06 often makes so wide a gap too narrow, by a few tenths of an eV or, in the widest, by over 2 eV, so levels may lie further from one edge or both than is given, and one just inside the true gap may be missed. The edges' error also passes into the formation energies of charged states, and of those with a shallow or localised carrier."], "on_the_method": {"known_error": "Twenty donors' levels were 0.15 eV from measured ones on average, but the seven deeper than 0.1 eV were 0.4 off and the worst 1.4; formation energies were 0.5 eV off for Schottky and Frenkel pairs, nearly all in halides, and a like calculation of neutral oxygen vacancies was 0.8 eV off."}}, "run_times": {"this_property": ["Our DFT code, r²SCAN single point (13 atoms, 81 k-points): 6 s on 4 vCPUs (AMD EPYC).", "Our DFT code, HSE06 single point with band energies (13 atoms, 48 k-points, bands at 1 k-point): 34 s on 16 vCPUs (AMD EPYC).", "Our DFT code, r²SCAN single point with band energies (13 atoms, 144 k-points, bands at 4 k-points): 9 s on 4 vCPUs (AMD EPYC).", "Our DFT code, r²SCAN DFPT Γ-point phonons, permittivity and Born charges with their ground state (13 atoms, 81 k-points, further k-points of its own for the field's response): 24 s on 16 vCPUs (AMD EPYC).", "pydefect, finite-size charge corrections, 13 runs: 2 to 3 s each on 4 vCPUs (AMD EPYC), summing to 33 s.", "Its runs, timed or not, include those on the perfect crystal, and any on an element, but not those behind its hull of competing phases."]}}